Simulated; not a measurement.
{"material": "amorphous In₅₁Zn₄₉ oxide", "nominal_atomic_percent": {"In": 22.62, "O": 55.65, "Zn": 21.73}, "how_its_cells_were_made": "The learned potential PET-MAD-S 1.6 cooled 6 melts of about 97 atoms (starting temperature 2900 to 3500 K) at 63 to 210 K/ps, with its pressure corrected to DFT's, to 45% of their starting temperature, and then to 300 K in a few ps. VASP, in r²SCAN+rVV10 without spin, then relaxed each glass's atoms and volume at 0 K. Springs kept the hot anions from pairing. So fast a quench leaves more disorder than a real glass has, and the composition may really crystallise or unmix.", "cell": "Number 1 of 6. One cell's values scatter about the glass's.", "atoms_in_the_cell": {"In": 22, "O": 54, "Zn": 21}, "structure": {"method": "A learned potential's quench, last relaxed in r²SCAN+rVV10 by our DFT code.", "cubic_cell_side_angstrom": 10.841, "positions_angstrom": {"In": [[6.55, 3.15, 8.08], [3.48, 6.07, 9.16], [6.46, 1.9, 2.52], [1.84, 0.88, 1.23], [6.59, 8.32, 9.25], [2.55, 8.45, 6.72], [8.28, 1.61, 5.29], [2.38, 5.75, 4.36], [6.25, 5.23, 0.29], [5.08, 0.21, 7.44], [9.64, 0.85, 2.57], [7.42, 8.42, 2.45], [2.29, 8.68, 2.95], [7.7, 9.04, 5.87], [5.42, 5.75, 3.22], [0.43, 3.03, 4.43], [5.54, 6.17, 6.66], [7.31, 0.17, 10.76], [8.21, 4.9, 5.34], [8.87, 6.29, 8.4], [5.13, 2.87, 5.24], [0.07, 4.14, 1.45]], "O": [[0.48, 2.43, 0.22], [4.91, 4.15, 6.95], [1.28, 5.32, 0.19], [10.36, 4.9, 8.34], [3.02, 9.89, 1.44], [7.46, 6.5, 9.98], [6.76, 6.52, 1.89], [10.01, 7.57, 9.87], [3.76, 7.07, 5.64], [6.68, 10.41, 8.82], [8.63, 8.54, 4.18], [4.74, 1.89, 8.73], [0.93, 9.63, 7.05], [4.65, 1.68, 3.58], [2.52, 4.17, 8.65], [5.58, 9.04, 3.11], [7.76, 0.55, 3.51], [3.57, 1.47, 6.26], [6.49, 1.68, 6.53], [7.12, 3.28, 4.44], [4.09, 4.39, 4.05], [5.72, 9.45, 6.21], [6.65, 9.1, 0.47], [9.54, 3.3, 5.87], [6.46, 3.42, 10.14], [1.54, 4.36, 2.92], [9.37, 8.0, 1.68], [5.07, 7.13, 8.42], [1.72, 0.15, 10.04], [4.21, 5.27, 0.08], [8.49, 2.27, 8.73], [6.34, 3.97, 2.05], [6.56, 6.32, 4.9], [2.6, 7.58, 10.5], [0.36, 1.49, 7.85], [1.02, 7.41, 3.93], [2.95, 9.62, 4.71], [1.88, 1.65, 3.28], [0.15, 10.42, 1.66], [9.0, 4.66, 0.68], [5.55, 0.84, 0.88], [3.5, 6.83, 2.76], [3.46, 9.81, 8.18], [1.53, 4.34, 5.67], [8.79, 10.72, 6.47], [7.47, 5.02, 7.31], [10.38, 1.05, 4.62], [3.2, 2.56, 0.82], [9.82, 2.97, 2.83], [7.86, 7.88, 7.57], [9.29, 5.52, 3.7], [9.32, 10.6, 10.0], [8.22, 1.64, 1.06], [1.87, 6.8, 7.93]], "Zn": [[8.23, 4.31, 2.57], [1.18, 5.04, 7.38], [8.43, 3.04, 10.55], [1.89, 0.26, 8.02], [4.95, 9.97, 1.59], [3.41, 2.88, 7.6], [2.79, 6.15, 1.13], [10.0, 7.32, 3.52], [8.96, 6.59, 0.46], [4.79, 2.29, 10.6], [10.12, 9.21, 0.29], [2.75, 9.4, 10.1], [0.87, 6.83, 9.74], [8.54, 0.29, 8.27], [10.06, 3.06, 7.73], [4.73, 8.72, 4.75], [3.23, 3.1, 2.74], [2.05, 3.53, 10.38], [10.76, 10.8, 6.08], [10.78, 1.07, 9.76], [3.09, 0.7, 4.48]]}}, "density": {"method": "The volume that VASP's r²SCAN+rVV10 gave after the learned potential's quench.", "known_error": "It was 4% from the measured density (root mean square) in 45 oxide glasses and dense films.", "g_per_cm3": 6.21}, "thermal_conductivity": {"method": "Calculated by the harmonic theory of Allen and Feldman, in r²SCAN+rVV10 without spin, by our plane-wave PAW DFT code. That relaxed the cell's atoms again at its volume, to 0.003 eV/Å, and found its force constants by perturbation theory, at 500 eV and Γ. They were interpolated to 4×4×4 wavevectors, with the long-ranged forces of the Born charges. A mode's diffusivity sums its couplings to the others by the heat flux, and we gave that sum's delta function a Gaussian's standard deviation of 0.96 meV, which is four spacings of the lower half of the modes. The modes have Bose–Einstein statistics, and the structure is frozen at every temperature. Anharmonicity, the long free paths of sound waves, any electrons' heat and a film's interfaces are left out.", "known_error": "It usually reads low, and it failed its check on films. For about 55 bulk oxide glasses at room temperature, it gave a median 0.8 of the measured value, and 0.65 to 1.1 for eight in ten. About a quarter of those were measured as diffusivities, which we multiplied by our own heat capacities. For 19 oxide and nitride films the median was 0.8 too, but that range was 0.5 to 1.6, and it predicted the changes between one laboratory's films no better than assuming none. In–Zn and In–Ga–Zn oxides read 0.45 to 0.75, and no oxide of Hf or Zr could be checked. Other temperatures are nearly unchecked, and the cold values can be much lower still, as Si₃N₄'s was at 100 K.", "at_300_k_w_per_m_k": 0.738, "along_x_y_and_z_at_300_k_w_per_m_k": [0.704, 0.729, 0.781], "by_temperature_w_per_m_k": {"100 K": 0.433, "150 K": 0.558, "200 K": 0.642, "250 K": 0.699, "300 K": 0.738, "400 K": 0.784, "500 K": 0.808, "600 K": 0.822}}, "dielectric_response": {"method": "Perturbation theory in r²SCAN+rVV10 by our DFT code, on a shifted 2×2×2 mesh, with the ions' part from the harmonic modes at Γ. One soft mode can dominate that part in a cell.", "known_error": "These weren't themselves checked against measurements. In 356 oxide cells both constants were a median 2% above those of a method in VASP, whose static constant erred by about 25% against measured oxides. That one was 1.6 to 1.8 times too high for five of nine films with much La or Zr, and only 0.4 to 0.6 of the four highest measured constants, those of Nb₂O₅, SrTa₂O₆, LaLuO₃ and a bismuth borate.", "electronic_dielectric_constant": 4.44, "static_dielectric_constant": 13.7, "mean_born_charges_e": {"In": 3.14, "O": -2.1, "Zn": 2.1}}, "notes_on_the_results": {"remarks": ["2 of the 6 melts showed Bragg peaks at first, and ended amorphous only when cooled again, faster."]}, "run_times": ["r²SCAN+rVV10 relaxation, perturbation theory with a field and Allen–Feldman sums in our DFT code (97 atoms): 620 s on 16 vCPUs (AMD EPYC)."]}